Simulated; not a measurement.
{"formula": "Ti3Pd2Zn", "space_group": "Pmmm", "property": "plasma frequency and Fermi velocity", "method": {"name": "r²SCAN", "program": "The DFT code and BoltzTraP2 26.3.1", "known_error": "In our tests on 28 metals, its plasma frequencies missed the measured ones by 13% in the median and were mostly too high, most of all in the magnets Fe and FeSn, at 1.7 and 2.6 times the measured."}, "notes": ["BoltzTraP2 interpolated the bands from 3519 irreducible k-points. The sums over the Fermi surface are at 300 K, without spin–orbit coupling. The plasma frequency is Drude's, unscreened. All electrons are taken to have one mean free path λ, which isn't calculated. Correlations that make electrons heavier are left out.", "These are the figures of the magnetic order that is given, and can change much with that order.", "The remaining notes are on the crystal's structure and ground state.", "r²SCAN can give a metal moments that are too large, or that the real one lacks, and can choose the wrong order."], "values": {"plasma_frequency_eV": 3.9, "rms_fermi_velocity_1e5_m_per_s": 3.51, "resistivity_times_mean_free_path_1e-16_ohm_m2": 12.2, "lowest_plasma_frequency_eV": 3.74, "highest_plasma_frequency_eV": 4.01, "resistivity_times_mean_free_path_along_best_axis_1e-16_ohm_m2": 11.6, "resistivity_times_mean_free_path_along_worst_axis_1e-16_ohm_m2": 12.6}, "structure": {"cell": {"a": 2.825, "b": 3.887, "c": 8.421}, "sites": [["Ti", "1a", 0, 0, 0], ["Ti", "2q", 0, 0, 0.3347], ["Pd", "2t", 0.5, 0.5, 0.1694], ["Zn", "1h", 0.5, 0.5, 0.5]], "relaxed_in": "r²SCAN", "starting_structure": "a calculated one from the Alexandria database"}, "ground_state": {"method": "r²SCAN", "program": "dft", "energy_above_hull_meV_per_atom": 45, "magnetic_order": "antiferromagnetic"}, "notes_on_the_results": {"notes": ["The plasma frequency is 4.01 eV along b, 3.95 along c and 3.74 along a, with a root mean square of 3.90. On their own k-mesh, these sums have 0.73 states per eV and atom at the Fermi level.", "The resistivity times λ is 11.6 × 10⁻¹⁶ Ω m² along b, 12.4 along c and 12.6 along a, with a harmonic mean of 12.2.", "The remaining notes are on the crystal's structure and ground state.", "The crystal's relaxation began in space group P4/mmm with 6 atoms in the primitive cell, and didn't keep that symmetry."]}, "run_times": {"this_property": ["r²SCAN single point with band energies, 17 runs (12 atoms, 512 k-points, spin-polarised): from 23 s (bands at 430 k-points) to 90 s (bands at 320 k-points) on 16 vCPUs, summing to 14 min.", "BoltzTraP2, band interpolation and Boltzmann transport, 4 runs (12 atoms): from 5 s (22 bands, 87 irreducible k-points) to 15 s (22 bands, 1,290 irreducible k-points) on 4 vCPUs (AMD EPYC), summing to 36 s.", "BoltzTraP2, band interpolation and Boltzmann transport (12 atoms, 22 bands, 3,519 irreducible k-points): 40 s on 32 vCPUs (AMD EPYC).", "Together these used 4.3 vCPU-hours."]}}